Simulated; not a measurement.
{"material": "Aem2 Ta₃S₂(010) on C2/m TaSb₂(20-1)", "family": "joints between two conductors", "design": {"substrate": "TaSb2", "film": "Ta3S2", "fit": 1}, "method": "One abrupt interface between two stoichiometric slabs in vacuum, at 0 K, with the film strained to the substrate. Indices are on the axes of each space group's standard setting. Each crystal was relaxed beforehand in r²SCAN+rVV10 in VASP. The learned potential PET-MAD ranked its faces and endings, and with D3 chose the arrangement, and but for magnetic metals and some other magnets set the film's thinning and inner displacements and each slab's far face, which DFT holds as they are. r²SCAN+rVV10 in our DFT code (PAW, 480 eV, dipole correction) relaxed up to 6 Å on each side of the interface, and the same atoms of each slab alone, for up to three pairs of endings. The values are those of the pair with the highest work of separation less the cost of its two cuts, which is the potential's less what the bare slabs gain in DFT.", "check_against_measurements": {"summary": "The works were compared with published values for 30 pairs. The 6 pairs of solid elements, whose values rest on estimated surface energies, were 0.27 J/m² off (root mean square), but the 24 of a metal on a carbide, nitride or boride, mostly measured as liquid drops and then raised by 28% (the median by which the solid metals' calculated surface energies exceed their liquids' measured surface tensions), were 1.3 J/m² too high on average, and their differences hardly beat predicting none (1.15 against 1.26 J/m²). The work functions of 41 faces, nearly all of elements, were 0.31 eV off, and 0.11 eV too low on average. Works between other compounds, and the distance, are unchecked. About a fifth of the library was added after this comparison: most of its magnets, ordered alloys and semimetals, every crystal of over 24 atoms, and those with Pr, Nd or a noble gas.", "properties": {"work of separation": {"bar": "missed, with an error in a change of 1.18 J/m², against a bar of 0.45 and 1.44 for predicting no change", "least_change_taken_as_resolved": "1.45 J/m²"}, "contact potential": {"bar": "missed, with an error in a change of 0.41 eV, against a bar of 0.30 and 0.82 for predicting no change", "least_change_taken_as_resolved": "0.45 eV"}}}, "warnings": ["Nothing tests how far the two crystals would react in time, or whether this interface could be grown. Other faces, endings or oxygen contents can give very different values."], "caution": "Some of these results are doubtful; see the notes after them.", "substrate": {"formula": "TaSb2", "space_group": "C2/m", "lattice_lengths_A": [10.245, 3.672, 8.328], "face": "(20-1)", "cells_in_the_ending": 1, "outer_planes_before_relaxing": "Sb, Sb at 0.3 Å, Ta at 1.0 Å, Ta at 2.1 Å", "on_the_relaxed_bare_face": "each element's outermost atom lies at a depth of 0.0 Å for Sb and 1.0 Å for Ta", "bare_work_function_eV": 4.88}, "film": {"formula": "Ta3S2", "space_group": "Aem2", "lattice_lengths_A": [7.476, 17.226, 5.619], "face": "(010)", "cells_in_the_ending": 1, "outer_planes_before_relaxing": "S₂, Ta₂S₂ at 1.2 Å, Ta₂ at 2.2 Å", "on_the_relaxed_bare_face": "each element's outermost atom lies at a depth of 0.0 Å for S and 1.3 Å for Ta", "note": "The lattice lengths are the unstrained crystal's, and the bare levels the strained film's.", "bare_work_function_eV": 4.95}, "fit": "2 cells of Ta₃S₂(010) on 3 of TaSb₂(20-1), with [10-1] along [132], in 79.7 Å² and 134 atoms; the film is strained by −2.0% and −3.2% in the plane and +2.6% along its normal", "values": {"work_of_separation_J_per_m2": 0.37, "shortest_distance_across_A": 2.84, "contact_potential_eV": 0.07}, "standard_errors": {}, "definitions": {"work_of_separation_J_per_m2": "The energy to part the interface into two relaxed slabs, with the film still strained.", "shortest_distance_across_A": "The shortest distance between an atom of the substrate and one of the film.", "contact_potential_eV": "The film's work function less the substrate's, on the bare faces that join."}, "search": ["the learned potential PET-MAD, with D3's dispersion, relaxed 32 placings, and has a work of separation of 0.63 J/m² for this one", "TaSb₂ ends, before relaxing and in one cell of its face, in Sb, Sb at 0.3 Å, Ta at 1.0 Å, Ta at 2.1 Å", "Ta₃S₂ ends, before relaxing and in one cell of its face, in S₂, Ta₂S₂ at 1.2 Å, Ta₂ at 2.2 Å"], "other_endings": [], "bonding": "shortest distance across 2.84 Å (S–Sb, the film's atom first); contacts within 1.17 times their covalent radii and 0.7 Å of both atoms' shortest: S–Sb 1.3 per nm² at 2.84 Å", "structure": {"cell_A": [[-5.508, -7.234, 0.0], [5.508, -7.234, 0.0], [0.0, 0.0, 44.8]], "symbols": "Sb Sb Ta Ta Sb Sb Sb Sb Ta Ta Sb Sb Sb Sb Ta Ta Sb Sb Sb Sb Ta Ta Sb Sb Sb Sb Ta Ta Sb Sb Sb Sb Ta Ta Sb Sb Sb Sb Ta Ta Sb Sb Sb Sb Ta Ta Sb Sb Sb Sb Ta Ta Sb Sb S S Ta Ta S S Ta Ta Ta Ta Ta Ta Ta Ta S S Ta Ta S S S S Ta Ta S S Ta Ta Ta Ta Ta Ta Ta Ta S S Ta Ta S S S S Ta Ta S S Ta Ta Ta Ta Ta Ta Ta Ta S S Ta Ta S S S S Ta Ta S S Ta Ta Ta Ta Ta Ta Ta Ta S S Ta Ta S S", "substrate_atoms": 54, "positions_from_the_learned_potential_A": [[3.67, -7.96, 6.65], [-1.84, -4.78, 6.89], [-0.01, -2.67, 7.76], [-1.84, -7.08, 8.82], [-0.01, -5.0, 9.37], [3.67, -9.12, 9.79], [-0.0, -0.03, 11.74], [-0.0, -4.15, 12.06], [3.67, -9.31, 12.7], [0.0, -6.43, 13.84], [-1.84, -4.35, 14.48], [0.0, -1.25, 14.8], [-0.02, -6.64, 16.74], [-1.88, -3.5, 17.13], [-0.04, -1.38, 17.74], [-1.86, -5.86, 18.74], [-0.14, -3.67, 19.5], [3.67, -7.65, 19.89], [-3.68, -7.96, 6.65], [1.83, -4.78, 6.89], [-1.84, -9.91, 7.76], [1.83, -7.08, 8.82], [3.67, -5.0, 9.37], [-3.67, -9.12, 9.79], [-1.84, -7.26, 11.74], [-1.84, -11.39, 12.06], [-3.67, -9.31, 12.7], [3.67, -6.43, 13.84], [1.84, -4.35, 14.48], [-1.84, -8.48, 14.8], [3.67, -6.55, 16.85], [1.76, -3.54, 17.15], [-1.81, -8.74, 17.69], [1.64, -5.81, 18.95], [-1.8, -11.1, 19.42], [-3.57, -7.95, 19.79], [-0.01, -7.96, 6.65], [-0.0, -12.01, 6.89], [1.83, -9.91, 7.76], [-0.0, -14.31, 8.82], [-3.68, -5.0, 9.37], [-0.0, -9.12, 9.79], [1.84, -7.26, 11.74], [1.84, -11.39, 12.06], [-0.0, -9.31, 12.7], [-3.67, -6.43, 13.84], [-0.0, -11.59, 14.48], [1.84, -8.48, 14.8], [-3.65, -6.66, 16.73], [0.12, -10.79, 17.17], [1.85, -8.61, 17.77], [0.24, -13.08, 18.94], [1.9, -10.9, 19.7], [-0.1, -7.88, 19.83], [1.06, -3.23, 38.15], [-1.69, -5.55, 38.15], [-0.92, -10.92, 36.81], [-3.67, -5.09, 36.81], [-1.6, -8.65, 36.82], [-4.35, -7.36, 36.83], [-3.68, -9.58, 35.88], [-0.93, -6.43, 35.88], [0.41, -4.34, 34.38], [-2.34, -4.43, 34.38], [-1.04, -9.09, 34.42], [-3.79, -6.92, 34.42], [-0.9, -6.42, 32.95], [-3.66, -9.59, 32.95], [-4.35, -7.37, 32.07], [-1.59, -8.63, 32.07], [-3.67, -5.1, 31.91], [-0.91, -10.91, 31.91], [-1.62, -5.69, 30.72], [1.14, -3.08, 30.72], [-1.61, -10.31, 29.28], [1.14, -12.93, 29.28], [1.84, -3.67, 28.08], [-0.92, -5.1, 28.09], [-4.35, -8.63, 27.93], [-1.6, -7.38, 27.93], [-0.9, -9.59, 27.05], [-3.65, -6.42, 27.04], [3.17, -4.34, 25.64], [0.43, -11.66, 25.6], [-3.78, -9.06, 25.57], [-1.06, -6.94, 25.56], [-3.69, -6.42, 24.06], [-0.9, -9.56, 24.13], [-1.61, -7.38, 23.13], [-4.36, -8.63, 23.18], [-0.89, -5.13, 23.18], [1.82, -3.66, 23.23], [0.87, -12.83, 21.79], [-1.72, -10.44, 21.91], [1.06, -10.47, 38.15], [3.81, -5.55, 38.15], [-0.92, -3.68, 36.81], [1.84, -5.09, 36.81], [3.91, -8.65, 36.82], [1.16, -7.36, 36.83], [1.82, -9.58, 35.88], [4.58, -6.43, 35.88], [0.41, -11.58, 34.38], [3.17, -4.43, 34.38], [-1.04, -1.85, 34.42], [1.72, -6.92, 34.42], [4.61, -6.42, 32.95], [1.85, -9.59, 32.95], [1.16, -7.37, 32.07], [3.92, -8.63, 32.07], [1.84, -5.1, 31.91], [-0.91, -3.67, 31.91], [3.89, -5.69, 30.72], [1.14, -10.32, 30.72], [-1.61, -3.08, 29.28], [1.14, -5.69, 29.28], [1.84, -10.9, 28.08], [-0.92, -12.34, 28.09], [1.16, -8.63, 27.93], [3.91, -7.38, 27.93], [-0.9, -2.36, 27.05], [1.85, -6.42, 27.04], [-2.35, -4.34, 25.59], [0.41, -4.44, 25.63], [1.72, -9.09, 25.55], [4.48, -6.91, 25.59], [1.81, -6.44, 24.11], [-0.92, -2.33, 24.16], [3.89, -7.37, 23.21], [1.18, -8.66, 23.14], [-0.96, -12.33, 23.25], [1.87, -10.94, 23.05], [1.14, -5.53, 21.8], [-1.51, -3.17, 21.92]], "relaxed_positions_A": [[3.67, -7.96, 6.65], [-1.84, -4.78, 6.89], [-0.01, -2.67, 7.76], [-1.84, -7.08, 8.82], [-0.01, -5.0, 9.37], [3.67, -9.12, 9.79], [0.0, -0.03, 11.74], [0.0, -4.15, 12.06], [3.67, -9.31, 12.7], [0.0, -6.43, 13.84], [-1.84, -4.35, 14.48], [0.0, -1.25, 14.8], [0.0, -6.63, 16.8], [-1.88, -3.51, 17.21], [-0.02, -1.43, 17.75], [-1.86, -5.83, 18.85], [-0.04, -3.73, 19.64], [3.69, -7.77, 19.89], [-3.68, -7.96, 6.65], [1.83, -4.78, 6.89], [-1.84, -9.91, 7.76], [1.83, -7.08, 8.82], [3.67, -5.0, 9.37], [-3.67, -9.12, 9.79], [-1.84, -7.26, 11.74], [-1.84, -11.39, 12.06], [-3.67, -9.31, 12.7], [3.67, -6.43, 13.84], [1.84, -4.35, 14.48], [-1.84, -8.48, 14.8], [3.66, -6.61, 16.81], [1.79, -3.54, 17.2], [-1.83, -8.7, 17.73], [1.79, -5.83, 18.91], [-1.82, -11.0, 19.55], [-3.64, -7.86, 19.83], [-0.01, -7.96, 6.65], [-0.0, -12.01, 6.89], [1.83, -9.91, 7.76], [-0.0, -14.31, 8.82], [-3.68, -5.0, 9.37], [-0.0, -9.12, 9.79], [1.84, -7.26, 11.74], [1.84, -11.39, 12.06], [0.0, -9.31, 12.7], [-3.67, -6.43, 13.84], [0.0, -11.59, 14.48], [1.84, -8.48, 14.8], [-3.67, -6.64, 16.78], [0.08, -10.76, 17.2], [1.84, -8.65, 17.79], [0.05, -13.06, 18.87], [1.83, -10.96, 19.81], [-0.06, -7.83, 19.87], [1.22, -3.37, 38.66], [-1.54, -5.68, 38.66], [-0.76, -11.05, 37.32], [-3.51, -5.23, 37.32], [-1.44, -8.78, 37.33], [-4.2, -7.5, 37.33], [-3.53, -9.71, 36.39], [-0.77, -6.56, 36.39], [0.57, -4.47, 34.89], [-2.19, -4.57, 34.89], [-0.88, -9.22, 34.93], [-3.64, -7.06, 34.93], [-0.74, -6.55, 33.45], [-3.5, -9.72, 33.46], [-4.19, -7.51, 32.57], [-1.44, -8.77, 32.58], [-3.51, -5.24, 32.42], [-0.76, -11.04, 32.42], [-1.46, -5.83, 31.22], [1.3, -3.21, 31.23], [-1.46, -10.45, 29.79], [1.29, -13.06, 29.78], [2.0, -3.8, 28.59], [-0.76, -5.24, 28.59], [-4.19, -8.77, 28.43], [-1.44, -7.51, 28.43], [-0.75, -9.72, 27.55], [-3.5, -6.55, 27.55], [3.36, -4.47, 26.12], [0.61, -11.8, 26.11], [-3.63, -9.23, 26.08], [-0.87, -7.05, 26.08], [-3.52, -6.57, 24.63], [-0.76, -9.71, 24.63], [-1.47, -7.52, 23.67], [-4.21, -8.76, 23.68], [-0.75, -5.26, 23.69], [1.99, -3.79, 23.69], [1.21, -12.97, 22.39], [-1.52, -10.6, 22.35], [1.22, -10.6, 38.66], [3.97, -5.68, 38.66], [-0.76, -3.81, 37.32], [1.99, -5.23, 37.32], [4.07, -8.78, 37.33], [1.31, -7.5, 37.33], [1.98, -9.71, 36.39], [4.74, -6.56, 36.39], [0.57, -11.71, 34.89], [3.32, -4.57, 34.89], [-0.88, -1.98, 34.93], [1.87, -7.06, 34.93], [4.76, -6.55, 33.45], [2.01, -9.72, 33.46], [1.32, -7.51, 32.57], [4.07, -8.77, 32.58], [2.0, -5.24, 32.42], [-0.76, -3.8, 32.42], [4.05, -5.83, 31.22], [1.3, -10.45, 31.23], [-1.46, -3.21, 29.79], [1.29, -5.83, 29.78], [2.0, -11.04, 28.59], [-0.76, -12.47, 28.59], [1.32, -8.77, 28.43], [4.07, -7.51, 28.43], [-0.75, -2.49, 27.55], [2.01, -6.55, 27.55], [-2.15, -4.47, 26.11], [0.6, -4.57, 26.12], [1.88, -9.23, 26.07], [4.63, -7.04, 26.09], [1.99, -6.56, 24.62], [-0.76, -2.48, 24.64], [4.05, -7.52, 23.7], [1.3, -8.76, 23.66], [-0.77, -12.49, 23.7], [2.01, -11.03, 23.64], [1.27, -5.67, 22.32], [-1.44, -3.35, 22.38]], "largest_force_eV_per_A": 0.024}, "notes_on_the_results": {"warnings": ["TaSb₂ has few states at its Fermi level, which its faces, strain or doping can therefore move, and it's calculated without spin–orbit coupling."]}, "run_times": ["structure search with the learned potential PET-MAD and D3 (134 atoms): 187 s on 16 vCPUs (AMD EPYC).", "r²SCAN+rVV10 relaxation of a slab in our DFT code, 3 runs (54 to 134 atoms): 78 to 872 s each on 16 vCPUs (Intel Xeon).", "r²SCAN+rVV10 single point of a slab in our DFT code (134 atoms): 296 s on 60 vCPUs (AMD EPYC).", "r²SCAN+rVV10 single point of a slab in our DFT code, 2 runs (54 to 80 atoms): 131 to 137 s each on 16 vCPUs (Intel Xeon)."]}